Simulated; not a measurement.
{"series": "Pb on C in 4H-SiC", "what_changes": "the dopant's concentration, and with it the shape of its ordered array", "about": "These values are gathered from the members' own records, and the series may have further members that aren't given here. A pair of members is compared in the methods that have both. The methods disagree on it if two put it in opposite orders, each by more than any stated margin, and it's otherwise too close to tell if one is within that margin. Signs are counted likewise. A percentage is null where the mean size is within the margin. Agreement between methods doesn't show that they're right.", "quantities": [{"quantity": "free electrons for each dopant, with holes negative", "methods_and_checks": ["Plane-wave PAW calculations in VASP 6.6.1 (our patched build) of ordered supercells with the undoped lattice, on r²SCAN's structures (with rVV10 in a layered host), with no spin–orbit coupling. Our own script unfolds their bands onto the host's."], "members": [{"member": "1.56% of the C sites (7.6×10²⁰ cm⁻³)", "note": "It takes the site C 2b, beside 4 Si (hexagonal). Another site or form lies close, and the other methods might prefer it. In HSE06, r²SCAN, TASK and LAK other states lie between the host's edges, so the cell's own gap is narrower.", "HSE06": 0.0, "r²SCAN": 0.0, "TASK": 0.0, "LAK": 0.0}, {"member": "2.78% of the C sites (1.3×10²¹ cm⁻³)", "note": "It takes the site C 2b, beside 4 Si (hexagonal). Another site or form lies close, and the other methods might prefer it. In HSE06, r²SCAN, TASK and LAK other states lie between the host's edges, so the cell's own gap is narrower.", "HSE06": 0.0, "r²SCAN": 0.0, "TASK": 0.0, "LAK": 0.0}, {"member": "6.25% of the C sites (3.0×10²¹ cm⁻³)", "note": "It takes the site C 2b, beside 4 Si (hexagonal). The dopant's neighbours lie only 2.30 Å from the next dopant's, so this structure and its levels may be peculiar to this array. Another site or form lies close, and the other methods might prefer it. In HSE06, r²SCAN, TASK and LAK a band edge isn't well defined.", "HSE06": 0.0, "r²SCAN": 0.0, "TASK": 0.0, "LAK": 0.0}], "agreement": {"margin": 0.15, "all methods": {"on_each_member's_sign": {"agree": 0, "disagree": 0, "too_close_to_tell": 3}, "on_each_pair's_order": {"agree": 0, "disagree": 0, "too_close_to_tell": 3}}, "r²SCAN against HSE06": {"on_each_member's_sign": {"agree": 0, "disagree": 0, "too_close_to_tell": 3}, "on_each_pair's_order": {"agree": 0, "disagree": 0, "too_close_to_tell": 3}, "mean_difference": 0.0, "mean_absolute_difference_as_percent_of_the_mean_size": null, "mean_absolute_difference_in_changes_between_members_as_percent_of_their_mean_size": null}, "TASK against HSE06": {"on_each_member's_sign": {"agree": 0, "disagree": 0, "too_close_to_tell": 3}, "on_each_pair's_order": {"agree": 0, "disagree": 0, "too_close_to_tell": 3}, "mean_difference": 0.0, "mean_absolute_difference_as_percent_of_the_mean_size": null, "mean_absolute_difference_in_changes_between_members_as_percent_of_their_mean_size": null}, "LAK against HSE06": {"on_each_member's_sign": {"agree": 0, "disagree": 0, "too_close_to_tell": 3}, "on_each_pair's_order": {"agree": 0, "disagree": 0, "too_close_to_tell": 3}, "mean_difference": 0.0, "mean_absolute_difference_as_percent_of_the_mean_size": null, "mean_absolute_difference_in_changes_between_members_as_percent_of_their_mean_size": null}}}, {"quantity": "the gap between the cell's own filled and empty bands, at the undoped lattice, in eV", "methods_and_checks": ["Plane-wave PAW calculations in VASP 6.6.1 (our patched build) of ordered supercells with the undoped lattice, on r²SCAN's structures (with rVV10 in a layered host), with no spin–orbit coupling. Our own script unfolds their bands onto the host's. It's over the k-points that were run, and counts the dopant's own bands. It's negative where they overlap, and isn't given where the carriers are clearly free or a band is partly filled."], "members": [{"member": "1.56% of the C sites (7.6×10²⁰ cm⁻³)", "note": "It takes the site C 2b, beside 4 Si (hexagonal). Another site or form lies close, and the other methods might prefer it. In HSE06, r²SCAN, TASK and LAK other states lie between the host's edges, so the cell's own gap is narrower.", "HSE06": 1.735, "r²SCAN": 1.265, "TASK": 1.476, "LAK": 1.5}, {"member": "2.78% of the C sites (1.3×10²¹ cm⁻³)", "note": "It takes the site C 2b, beside 4 Si (hexagonal). Another site or form lies close, and the other methods might prefer it. In HSE06, r²SCAN, TASK and LAK other states lie between the host's edges, so the cell's own gap is narrower.", "HSE06": 1.421, "r²SCAN": 0.963, "TASK": 1.166, "LAK": 1.205}, {"member": "6.25% of the C sites (3.0×10²¹ cm⁻³)", "note": "It takes the site C 2b, beside 4 Si (hexagonal). The dopant's neighbours lie only 2.30 Å from the next dopant's, so this structure and its levels may be peculiar to this array. Another site or form lies close, and the other methods might prefer it. In HSE06, r²SCAN, TASK and LAK a band edge isn't well defined.", "HSE06": -0.803, "r²SCAN": -0.603, "TASK": -0.777, "LAK": -0.715}], "agreement": {"margin": 0.01, "all methods": {"on_each_member's_sign": {"agree": 3, "disagree": 0}, "on_each_pair's_order": {"agree": 3, "disagree": 0}}, "r²SCAN against HSE06": {"on_each_member's_sign": {"agree": 3, "disagree": 0}, "on_each_pair's_order": {"agree": 3, "disagree": 0}, "mean_difference": -0.243, "mean_absolute_difference_as_percent_of_the_mean_size": 28.5, "mean_absolute_difference_in_changes_between_members_as_percent_of_their_mean_size": 26.4}, "TASK against HSE06": {"on_each_member's_sign": {"agree": 3, "disagree": 0}, "on_each_pair's_order": {"agree": 3, "disagree": 0}, "mean_difference": -0.163, "mean_absolute_difference_as_percent_of_the_mean_size": 13.6, "mean_absolute_difference_in_changes_between_members_as_percent_of_their_mean_size": 11.2}, "LAK against HSE06": {"on_each_member's_sign": {"agree": 3, "disagree": 0}, "on_each_pair's_order": {"agree": 3, "disagree": 0}, "mean_difference": -0.121, "mean_absolute_difference_as_percent_of_the_mean_size": 13.6, "mean_absolute_difference_in_changes_between_members_as_percent_of_their_mean_size": 12.7}}}, {"quantity": "the change in the gap between the host's band edges, at the undoped lattice, in eV", "methods_and_checks": ["Plane-wave PAW calculations in VASP 6.6.1 (our patched build) of ordered supercells with the undoped lattice, on r²SCAN's structures (with rVV10 in a layered host), with no spin–orbit coupling. Our own script unfolds their bands onto the host's. None of these functionals has the carriers' dynamical screening, which narrows a real doped crystal's gap, and only the hybrid has part of their exchange. The gap's narrowing by carriers missed our check: for Si in β-Ga₂O₃ and Zn in GaAs, HSE06 gave only about 12% of that inferred from measurements, and the meta-GGAs about 5%. For 11 isovalent dopants in tetrahedral hosts and In₂O₃, HSE06's change of gap, with the lattice free, always had the measured sign, and a median error of 0.02 eV, or 18% (15 to 34% in the meta-GGAs). It missed our check on the differences between one host's dopants. The array's shape matters. For 147 dopants in two shapes of cell, scaled to one concentration, r²SCAN's change of gap differed by a median of 0.012 eV (28% of it), and for one in ten by over 0.04 eV, or more than its own size. The edges are the host's own, at Γ and at M, and each is the mean of any states that the dopant splits, at one k-point of the cell. Its own states, a split-off one or another valley may lie further into the gap."], "members": [{"member": "1.56% of the C sites (7.6×10²⁰ cm⁻³)", "note": "It takes the site C 2b, beside 4 Si (hexagonal). Another site or form lies close, and the other methods might prefer it. In HSE06, r²SCAN, TASK and LAK other states lie between the host's edges, so the cell's own gap is narrower.", "HSE06": 0.108, "r²SCAN": 0.107, "TASK": 0.1, "LAK": 0.087}, {"member": "2.78% of the C sites (1.3×10²¹ cm⁻³)", "note": "It takes the site C 2b, beside 4 Si (hexagonal). Another site or form lies close, and the other methods might prefer it. In HSE06, r²SCAN, TASK and LAK other states lie between the host's edges, so the cell's own gap is narrower.", "HSE06": 0.155, "r²SCAN": 0.148, "TASK": 0.128, "LAK": 0.096}, {"member": "6.25% of the C sites (3.0×10²¹ cm⁻³)", "note": "It takes the site C 2b, beside 4 Si (hexagonal). The dopant's neighbours lie only 2.30 Å from the next dopant's, so this structure and its levels may be peculiar to this array. Another site or form lies close, and the other methods might prefer it. In HSE06, r²SCAN, TASK and LAK a band edge isn't well defined."}], "agreement": {"margin": 0.01, "all methods": {"on_each_member's_sign": {"agree": 2, "disagree": 0}, "on_each_pair's_order": {"agree": 0, "disagree": 0, "too_close_to_tell": 1}}, "r²SCAN against HSE06": {"on_each_member's_sign": {"agree": 2, "disagree": 0}, "on_each_pair's_order": {"agree": 1, "disagree": 0}, "mean_difference": -0.004, "mean_absolute_difference_as_percent_of_the_mean_size": 3.0, "mean_absolute_difference_in_changes_between_members_as_percent_of_their_mean_size": 12.8}, "TASK against HSE06": {"on_each_member's_sign": {"agree": 2, "disagree": 0}, "on_each_pair's_order": {"agree": 1, "disagree": 0}, "mean_difference": -0.0175, "mean_absolute_difference_as_percent_of_the_mean_size": 13.3, "mean_absolute_difference_in_changes_between_members_as_percent_of_their_mean_size": 40.4}, "LAK against HSE06": {"on_each_member's_sign": {"agree": 2, "disagree": 0}, "on_each_pair's_order": {"agree": 0, "disagree": 0, "too_close_to_tell": 1}, "mean_difference": -0.04, "mean_absolute_difference_as_percent_of_the_mean_size": 30.4, "mean_absolute_difference_in_changes_between_members_as_percent_of_their_mean_size": 80.9}}}, {"quantity": "the change in the gap once the lattice is free, in eV", "methods_and_checks": ["Plane-wave PAW calculations in VASP 6.6.1 (our patched build) of ordered supercells with the undoped lattice, on r²SCAN's structures (with rVV10 in a layered host), with no spin–orbit coupling. Our own script unfolds their bands onto the host's. None of these functionals has the carriers' dynamical screening, which narrows a real doped crystal's gap, and only the hybrid has part of their exchange. The gap's narrowing by carriers missed our check: for Si in β-Ga₂O₃ and Zn in GaAs, HSE06 gave only about 12% of that inferred from measurements, and the meta-GGAs about 5%. For 11 isovalent dopants in tetrahedral hosts and In₂O₃, HSE06's change of gap, with the lattice free, always had the measured sign, and a median error of 0.02 eV, or 18% (15 to 34% in the meta-GGAs). It missed our check on the differences between one host's dopants. The array's shape matters. For 147 dopants in two shapes of cell, scaled to one concentration, r²SCAN's change of gap differed by a median of 0.012 eV (28% of it), and for one in ten by over 0.04 eV, or more than its own size. The edges are the host's own, at Γ and at M, and each is the mean of any states that the dopant splits, at one k-point of the cell. Its own states, a split-off one or another valley may lie further into the gap. To that is added the undoped host's change of gap, in r²SCAN, under the strain that would free the doped cell."], "members": [{"member": "1.56% of the C sites (7.6×10²⁰ cm⁻³)", "note": "It takes the site C 2b, beside 4 Si (hexagonal). Another site or form lies close, and the other methods might prefer it. In HSE06, r²SCAN, TASK and LAK other states lie between the host's edges, so the cell's own gap is narrower.", "HSE06": 0.098, "r²SCAN": 0.097, "TASK": 0.09, "LAK": 0.077}, {"member": "2.78% of the C sites (1.3×10²¹ cm⁻³)", "note": "It takes the site C 2b, beside 4 Si (hexagonal). Another site or form lies close, and the other methods might prefer it. In HSE06, r²SCAN, TASK and LAK other states lie between the host's edges, so the cell's own gap is narrower.", "HSE06": 0.134, "r²SCAN": 0.127, "TASK": 0.107, "LAK": 0.075}, {"member": "6.25% of the C sites (3.0×10²¹ cm⁻³)", "note": "It takes the site C 2b, beside 4 Si (hexagonal). The dopant's neighbours lie only 2.30 Å from the next dopant's, so this structure and its levels may be peculiar to this array. Another site or form lies close, and the other methods might prefer it. In HSE06, r²SCAN, TASK and LAK a band edge isn't well defined."}], "agreement": {"margin": 0.01, "all methods": {"on_each_member's_sign": {"agree": 2, "disagree": 0}, "on_each_pair's_order": {"agree": 0, "disagree": 0, "too_close_to_tell": 1}}, "r²SCAN against HSE06": {"on_each_member's_sign": {"agree": 2, "disagree": 0}, "on_each_pair's_order": {"agree": 1, "disagree": 0}, "mean_difference": -0.004, "mean_absolute_difference_as_percent_of_the_mean_size": 3.4, "mean_absolute_difference_in_changes_between_members_as_percent_of_their_mean_size": 16.7}, "TASK against HSE06": {"on_each_member's_sign": {"agree": 2, "disagree": 0}, "on_each_pair's_order": {"agree": 1, "disagree": 0}, "mean_difference": -0.0175, "mean_absolute_difference_as_percent_of_the_mean_size": 15.1, "mean_absolute_difference_in_changes_between_members_as_percent_of_their_mean_size": 52.8}, "LAK against HSE06": {"on_each_member's_sign": {"agree": 2, "disagree": 0}, "on_each_pair's_order": {"agree": 0, "disagree": 0, "too_close_to_tell": 1}, "mean_difference": -0.04, "mean_absolute_difference_as_percent_of_the_mean_size": 34.5, "mean_absolute_difference_in_changes_between_members_as_percent_of_their_mean_size": 105.6}}}, {"quantity": "the lattice's mean linear strain over the dopants' density, in Å³", "methods_and_checks": ["r²SCAN in VASP 6.6.1 (our patched build): the stress of an ordered supercell, relaxed at the undoped lattice, over the host's stiffness. Against measured lattices, for 17 dopants in Si, Ge, diamond, GaAs, GaSb and two oxides, the median error in the strain over the dopants' density was 0.25 Å³, or 9%, with every sign right, which passed our check. In those oxides, Nb's in SrTiO₃ was 1% too large, and Sn's in In₂O₃ 37% too small. It has no layered host."], "members": [{"member": "1.56% of the C sites (7.6×10²⁰ cm⁻³)", "note": "It takes the site C 2b, beside 4 Si (hexagonal). Another site or form lies close, and the other methods might prefer it. In HSE06, r²SCAN, TASK and LAK other states lie between the host's edges, so the cell's own gap is narrower.", "r²SCAN": 8.48}, {"member": "2.78% of the C sites (1.3×10²¹ cm⁻³)", "note": "It takes the site C 2b, beside 4 Si (hexagonal). Another site or form lies close, and the other methods might prefer it. In HSE06, r²SCAN, TASK and LAK other states lie between the host's edges, so the cell's own gap is narrower.", "r²SCAN": 8.6}, {"member": "6.25% of the C sites (3.0×10²¹ cm⁻³)", "note": "It takes the site C 2b, beside 4 Si (hexagonal). The dopant's neighbours lie only 2.30 Å from the next dopant's, so this structure and its levels may be peculiar to this array. Another site or form lies close, and the other methods might prefer it. In HSE06, r²SCAN, TASK and LAK a band edge isn't well defined.", "r²SCAN": 8.04}]}]}